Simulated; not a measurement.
{"material": "Pt₂Sn₃ on Si(001)", "family": "metallic compounds on silicon and germanium", "design": {"semiconductor": "Si", "face": "(001)", "contact": "Pt2Sn3"}, "name": "Pt₂Sn₃ on Si(001)", "semiconductor": "Si", "semiconductor_face": "(001)", "contact": "Pt2Sn3", "contact_structure": "relaxed from COD 1522860", "contact_space_group": "P6_3/mmc", "spin": "none, so any magnetic order is left out", "terminating_element": null, "segregated_element": null, "method": "Periodic cells of alternating semiconductor and contact, each with two interfaces and its own orientation of the contact, which takes the strain. The learned potential PET-MAD chose each cell's endings and arrangement. Our DFT code then relaxed all but the semiconductor's middle in r²SCAN (PAW, 480 eV). A barrier joins r²SCAN's Fermi level to the bulk's HSE06 band edges through the electrostatic potential in that middle, with spin–orbit coupling in the valence edge. It and the interface energy are means of the cell's two interfaces. The interface energy is against the bulk semiconductor and the strained contact, whose strain energy is the learned potential's, at the chemical potentials given, and against the pure element for any added atoms. A relaxation has settled once its forces are under 0.12 eV/Å and the next step promises under 0.03 eV, or once they are under 0.35 eV/Å and two steps have gained under 0.03 eV.", "check_against_measurements": {"summary": "This method failed its comparison with measurements on such contacts. Against published barriers of 12 compound contacts on Si and Ge, half of them sputtered nitrides and most with one reading, it was 0.30 eV off (root mean square). The difference between two contacts was 0.36 eV off, which is worse than the 0.26 eV of predicting none, and had the right sign in only 7 of 18 pairs that differ by 0.2 eV or more. Three of the nitrides, including the worst miss, had an amorphous layer at the interface, which the calculation lacks, but it fails without them too. SiGe and interface energies are unchecked. So these values are this method's, and aren't known to be a real contact's.", "properties": {}}, "notes": ["every interface is clean and at 0 K; the search lets the outer 3 to 4 Å of each crystal mix, which for a reactive metal can take up most or all of the contact, as that may be only 11 Å thick", "the search is short and can miss the lowest arrangement, and the barriers have no image lowering or band bending", "the k-mesh is shifted to leave out the zone's centre, so states at a band's very edge aren't sampled; a negative barrier means that the Fermi level lies in the band, and its size is rough", "VASP supplied the band edges' small steps from the k-mesh to the true extrema, and the spin–orbit shift"], "caution": "Some of these results are doubtful; see the notes after them.", "electron_barrier_eV": 0.75, "hole_barrier_eV": 0.37, "hse06_band_gap_eV": 1.12, "interface_energy_J_per_m2": 0.49, "values_are": "means over the cells", "cells_without_a_result": 0, "barrier_standard_error_eV": 0.08, "barrier_standard_error_is": "from the 0.14 eV by which such a contact's cells usually scatter", "chemical_potentials_against_the_elements_eV": {"Si": 0.0, "Pt": -0.73, "Sn": -0.49}, "cells": [{"contact_face": "(0001)", "contact_strains_percent": [1.6, 0.6], "area_angstrom2": 118.4, "formula": "Pt50Si137Sn63", "electron_barrier_eV": 0.78, "hole_barrier_eV": 0.34, "interface_energy_J_per_m2": 0.45, "rough_electron_barriers_at_the_semiconductors_upper_and_lower_faces_from_the_field_in_its_middle_eV": [0.71, 0.84], "k_mesh": [4, 2, 1], "largest_force_eV_per_angstrom": 0.078, "relaxation_settled": true, "thickest_mixed_layer_angstrom": 1.8, "contact_atoms": 113, "contact_atoms_over_3.6_angstrom_from_the_semiconductors": 84, "structure_from_the_learned_potential": {"lattice_angstrom": [[-7.693, 0.0, 0.0], [-3.846, -15.386, 0.0], [-1.301, -3.094, 43.961]], "species": ["Sn", "Sn", "Sn", "Sn", "Sn", "Sn", "Sn", "Sn", "Sn", "Sn", "Sn", "Sn", "Sn", "Sn", "Pt", "Pt", "Pt", "Pt", "Pt", "Pt", "Pt", "Si", "Si", "Si", "Si", "Si", "Si", "Si", "Si", "Si", "Si", "Si", "Si", "Pt", "Si", "Si", "Si", "Si", "Si", "Si", "Si", "Si", "Si", "Si", "Si", "Si", "Si", "Si", "Si", "Si", "Si", "Si", "Si", "Si", "Si", "Si", "Si", "Si", "Si", "Si", "Si", "Si", "Si", "Si", "Si", "Si", "Si", "Si", "Si", "Si", "Si", "Si", "Si", "Si", "Si", "Si", "Si", "Si", "Si", "Si", "Si", "Si", "Si", "Si", "Si", "Si", "Si", "Si", "Si", "Si", "Si", "Si", "Si", "Si", "Si", "Si", "Si", "Si", "Si", "Si", "Si", "Si", "Si", "Si", "Si", "Si", "Si", "Si", "Si", "Si", "Si", "Si", "Si", "Si", "Si", "Si", "Si", "Si", "Si", "Si", "Si", "Si", "Si", "Si", "Si", "Si", "Si", "Si", "Si", "Si", "Si", "Si", "Si", "Si", "Si", "Si", "Si", "Si", "Si", "Si", "Si", "Si", "Si", "Si", "Si", "Si", "Si", "Si", "Si", "Si", "Si", "Si", "Si", "Si", "Si", "Si", "Si", "Si", "Si", "Pt", "Pt", "Pt", "Pt", "Pt", "Pt", "Pt", "Sn", "Sn", "Sn", "Sn", "Sn", "Sn", "Sn", "Pt", "Pt", "Pt", "Pt", "Pt", "Pt", "Pt", "Sn", "Sn", "Sn", "Sn", "Sn", "Sn", "Sn", "Sn", "Sn", "Sn", "Sn", "Sn", "Sn", "Sn", "Pt", "Pt", "Pt", "Pt", "Pt", "Pt", "Pt", "Sn", "Sn", "Sn", "Sn", "Sn", "Sn", "Sn", "Pt", "Pt", "Pt", "Pt", "Pt", "Pt", "Pt", "Sn", "Sn", "Sn", "Sn", "Sn", "Sn", "Sn", "Sn", "Sn", "Sn", "Sn", "Sn", "Sn", "Sn", "Pt", "Pt", "Pt", "Pt", "Pt", "Pt", "Pt", "Sn", "Sn", "Sn", "Sn", "Sn", "Sn", "Sn", "Pt", "Pt", "Pt", "Pt", "Pt", "Pt", "Pt"], "cartesian_positions_angstrom": [[-7.316, -4.338, -15.261], [-7.352, 0.031, -15.38], [-7.229, -13.154, -15.333], [-3.474, -10.977, -15.314], [-3.4, -2.162, -15.158], [-7.129, -8.742, -15.042], [-3.283, -6.596, -15.024], [-6.186, -2.05, -13.447], [-10.034, -13.25, -13.487], [-9.756, -9.201, -13.155], [-5.915, -6.181, -13.154], [-5.786, -11.134, -13.038], [-1.975, 0.026, -13.192], [-1.986, -4.183, -12.985], [-3.659, -2.046, -12.468], [-7.454, -13.249, -12.739], [-3.171, -6.695, -12.287], [-7.003, -8.657, -12.302], [-3.241, -11.431, -11.784], [-7.211, 0.032, -12.025], [-7.113, -3.94, -11.806], [-4.705, -8.393, -11.652], [-4.778, 0.102, -11.929], [-8.582, -7.037, -11.62], [-4.821, -3.568, -11.086], [-3.78, -13.45, -10.448], [-7.572, -1.861, -10.481], [-8.571, -11.934, -11.024], [-3.882, -5.598, -10.23], [-7.721, -9.803, -10.268], [-7.755, -5.496, -10.094], [-3.906, -9.901, -10.076], [-3.748, -1.306, -10.089], [-7.79, -14.023, -10.084], [-5.753, -13.498, -8.988], [-9.689, -13.463, -8.838], [-1.76, -1.848, -8.936], [-5.757, -1.939, -8.914], [-9.627, -9.495, -8.858], [-5.796, -5.904, -8.848], [-2.0, -5.579, -8.787], [-5.857, -9.804, -8.79], [-9.581, -15.398, -7.483], [-5.646, -15.349, -7.525], [-1.951, -7.585, -7.496], [-9.635, -11.49, -7.508], [-5.764, -3.892, -7.533], [-5.801, -7.806, -7.489], [-5.789, -11.684, -7.456], [-1.932, -3.701, -7.458], [-3.774, -0.003, -6.164], [-7.72, -11.557, -6.123], [-7.717, -7.69, -6.125], [0.053, -0.005, -6.096], [-3.853, -11.54, -6.121], [-3.868, -7.697, -6.129], [-3.863, -3.824, -6.124], [-7.68, -3.835, -6.133], [-7.693, -13.462, -4.76], [-7.693, -9.616, -4.76], [-7.693, -5.77, -4.76], [-3.846, -13.462, -4.76], [-3.846, -9.616, -4.76], [-3.846, -5.77, -4.76], [-3.846, -1.923, -4.76], [-7.693, -1.923, -4.76], [-1.923, -1.923, -3.4], [-5.77, -13.462, -3.4], [-5.77, -9.616, -3.4], [-5.77, -1.923, -3.4], [-9.616, -13.462, -3.4], [-9.616, -9.616, -3.4], [-1.923, -5.77, -3.4], [-5.77, -5.77, -3.4], [-1.923, 0.0, -2.04], [-5.77, -11.539, -2.04], [-5.77, -7.693, -2.04], [-5.77, 0.0, -2.04], [-9.616, -11.539, -2.04], [-9.616, -7.693, -2.04], [-1.923, -3.846, -2.04], [-5.77, -3.846, -2.04], [-7.693, -3.846, -0.68], [0.0, 0.0, -0.68], [-3.846, -11.539, -0.68], [-3.846, -3.846, -0.68], [-3.846, 0.0, -0.68], [-7.693, -11.539, -0.68], [-7.693, -7.693, -0.68], [-3.846, -7.693, -0.68], [-7.693, -1.923, 0.68], [-3.846, -13.462, 0.68], [-3.846, -9.616, 0.68], [-3.846, -1.923, 0.68], [-7.693, -13.462, 0.68], [-7.693, -9.616, 0.68], [-7.693, -5.77, 0.68], [-3.846, -5.77, 0.68], [-5.77, -5.77, 2.04], [-5.77, -1.923, 2.04], [-9.616, -13.462, 2.04], [-1.923, -5.77, 2.04], [-1.923, -1.923, 2.04], [-5.77, -13.462, 2.04], [-5.77, -9.616, 2.04], [-9.616, -9.616, 2.04], [-5.77, -3.846, 3.4], [-5.77, 0.0, 3.4], [-9.616, -11.539, 3.4], [-1.923, -3.846, 3.4], [-1.923, 0.0, 3.4], [-5.77, -11.539, 3.4], [-5.77, -7.693, 3.4], [-9.616, -7.693, 3.4], [-3.846, -7.693, 4.76], [-3.846, -3.846, 4.76], [-3.846, 0.0, 4.76], [-7.693, -7.693, 4.76], [-7.693, -3.846, 4.76], [0.0, 0.0, 4.76], [-3.846, -11.539, 4.76], [-7.693, -11.539, 4.76], [-3.864, -5.789, 6.118], [-3.885, -1.926, 6.133], [-7.68, -13.46, 6.121], [-7.685, -5.772, 6.122], [-7.732, -1.922, 6.132], [-3.863, -13.445, 6.12], [-3.788, -9.618, 6.155], [-7.651, -9.617, 6.103], [-9.619, -13.339, 7.449], [-1.931, -5.894, 7.452], [-5.747, -9.622, 7.471], [-5.819, -1.81, 7.501], [-1.971, -2.041, 7.503], [-5.771, -5.714, 7.508], [-5.77, -13.528, 7.512], [-9.511, -9.62, 7.524], [-9.677, -15.196, 8.814], [-1.997, -4.037, 8.819], [-5.807, -7.682, 8.841], [-5.808, -11.564, 8.848], [-5.839, -3.724, 8.857], [-1.988, -0.132, 8.862], [-9.44, -7.74, 8.937], [-9.439, -11.499, 8.941], [-3.804, -11.332, 10.043], [-3.805, -7.896, 10.04], [-7.754, -4.205, 10.168], [-7.752, -15.07, 10.186], [-3.896, -15.315, 10.225], [-3.909, -3.911, 10.238], [-7.537, -7.739, 10.488], [-7.537, -11.516, 10.496], [-4.83, -13.386, 11.222], [-4.838, -5.85, 11.226], [-4.786, -1.413, 11.476], [-0.916, -2.531, 11.527], [-4.711, -9.62, 11.577], [-7.126, -5.759, 11.86], [-7.114, -13.504, 11.868], [-7.1, -9.622, 11.969], [-7.003, -0.975, 12.235], [-3.133, -2.897, 12.26], [-3.643, -7.535, 12.372], [-3.64, -11.707, 12.376], [-9.689, -13.869, 13.129], [-1.992, -5.385, 13.139], [-9.654, -9.62, 13.283], [-2.087, -0.653, 13.519], [-5.944, -3.168, 13.573], [-6.048, -11.729, 13.71], [-6.05, -7.52, 13.709], [-7.291, -5.268, 14.781], [-7.29, -13.979, 14.787], [-7.261, -9.627, 14.952], [-7.359, -0.856, 14.962], [-3.52, -3.01, 14.973], [-3.409, -11.807, 15.03], [-3.408, -7.457, 15.027], [-4.706, -14.0, 15.837], [-8.58, -11.822, 15.85], [-4.674, -9.63, 15.914], [-0.943, -3.102, 15.75], [-4.783, -0.753, 15.756], [-8.578, -7.427, 15.846], [-4.704, -5.262, 15.834], [-7.275, -14.02, 17.644], [-3.417, -11.843, 17.77], [-7.263, -9.625, 17.732], [-3.47, -2.991, 17.681], [-7.314, -0.871, 17.677], [-3.417, -7.414, 17.768], [-7.278, -5.223, 17.636], [-4.744, -14.054, 18.616], [-8.531, -11.837, 18.642], [-4.704, -9.627, 18.68], [-0.913, -3.063, 18.563], [-4.758, -0.795, 18.565], [-8.532, -7.408, 18.632], [-4.748, -5.199, 18.604], [-2.166, -0.848, 19.978], [-9.861, -14.024, 19.998], [-6.013, -11.835, 20.031], [-2.164, -5.248, 19.989], [-6.012, -3.036, 19.972], [-9.85, -9.642, 20.024], [-6.01, -7.449, 20.025], [-4.722, -14.008, 21.401], [-8.606, -11.832, 21.434], [-4.766, -9.663, 21.464], [-0.856, -3.055, 21.35], [-4.712, -0.855, 21.351], [-8.589, -7.482, 21.42], [-4.712, -5.298, 21.382], [-7.285, -14.028, 22.301], [-3.446, -11.831, 22.379], [-7.302, -9.657, 22.387], [-3.427, -3.069, 22.245], [-7.281, -0.836, 22.264], [-3.437, -7.481, 22.347], [-7.283, -5.271, 22.284], [-4.732, -14.03, 24.179], [-8.598, -11.841, 24.227], [-4.756, -9.648, 24.246], [-0.865, -3.054, 24.108], [-4.73, -0.862, 24.104], [-8.579, -7.458, 24.207], [-4.732, -5.263, 24.139], [-7.302, -14.063, 25.064], [-3.471, -11.85, 25.196], [-7.319, -9.642, 25.208], [-3.424, -3.053, 24.993], [-7.261, -0.86, 25.024], [-3.452, -7.444, 25.129], [-7.276, -5.242, 25.056], [-2.172, -0.862, 26.364], [-9.816, -14.047, 26.493], [-5.998, -11.795, 26.553], [-2.176, -5.264, 26.399], [-5.981, -3.067, 26.441], [-9.847, -9.691, 26.574], [-5.962, -7.446, 26.542], [-7.281, -14.006, 27.855], [-3.31, -11.903, 28.016], [-7.161, -9.604, 28.026], [-3.47, -3.105, 27.78], [-7.299, -0.87, 27.781], [-3.446, -7.476, 27.94], [-7.277, -5.257, 27.819]]}, "structure_relaxed_in_r2scan": {"lattice_angstrom": [[-7.693, 0.0, 0.0], [-3.846, -15.386, 0.0], [-1.276, -3.074, 43.963]], "species": ["Sn", "Sn", "Sn", "Sn", "Sn", "Sn", "Sn", "Sn", "Sn", "Sn", "Sn", "Sn", "Sn", "Sn", "Pt", "Pt", "Pt", "Pt", "Pt", "Pt", "Pt", "Si", "Si", "Si", "Si", "Si", "Si", "Si", "Si", "Si", "Si", "Si", "Si", "Pt", "Si", "Si", "Si", "Si", "Si", "Si", "Si", "Si", "Si", "Si", "Si", "Si", "Si", "Si", "Si", "Si", "Si", "Si", "Si", "Si", "Si", "Si", "Si", "Si", "Si", "Si", "Si", "Si", "Si", "Si", "Si", "Si", "Si", "Si", "Si", "Si", "Si", "Si", "Si", "Si", "Si", "Si", "Si", "Si", "Si", "Si", "Si", "Si", "Si", "Si", "Si", "Si", "Si", "Si", "Si", "Si", "Si", "Si", "Si", "Si", "Si", "Si", "Si", "Si", "Si", "Si", "Si", "Si", "Si", "Si", "Si", "Si", "Si", "Si", "Si", "Si", "Si", "Si", "Si", "Si", "Si", "Si", "Si", "Si", "Si", "Si", "Si", "Si", "Si", "Si", "Si", "Si", "Si", "Si", "Si", "Si", "Si", "Si", "Si", "Si", "Si", "Si", "Si", "Si", "Si", "Si", "Si", "Si", "Si", "Si", "Si", "Si", "Si", "Si", "Si", "Si", "Si", "Si", "Si", "Si", "Si", "Si", "Si", "Si", "Si", "Pt", "Pt", "Pt", "Pt", "Pt", "Pt", "Pt", "Sn", "Sn", "Sn", "Sn", "Sn", "Sn", "Sn", "Pt", "Pt", "Pt", "Pt", "Pt", "Pt", "Pt", "Sn", "Sn", "Sn", "Sn", "Sn", "Sn", "Sn", "Sn", "Sn", "Sn", "Sn", "Sn", "Sn", "Sn", "Pt", "Pt", "Pt", "Pt", "Pt", "Pt", "Pt", "Sn", "Sn", "Sn", "Sn", "Sn", "Sn", "Sn", "Pt", "Pt", "Pt", "Pt", "Pt", "Pt", "Pt", "Sn", "Sn", "Sn", "Sn", "Sn", "Sn", "Sn", "Sn", "Sn", "Sn", "Sn", "Sn", "Sn", "Sn", "Pt", "Pt", "Pt", "Pt", "Pt", "Pt", "Pt", "Sn", "Sn", "Sn", "Sn", "Sn", "Sn", "Sn", "Pt", "Pt", "Pt", "Pt", "Pt", "Pt", "Pt"], "cartesian_positions_angstrom": [[-7.325, -4.363, -15.174], [-7.357, 0.021, -15.338], [-7.245, -13.142, -15.309], [-3.495, -10.962, -15.243], [-3.399, -2.175, -15.143], [-7.126, -8.741, -15.013], [-3.274, -6.596, -15.006], [-6.167, -2.053, -13.47], [-10.014, -13.244, -13.501], [-9.734, -9.211, -13.15], [-5.896, -6.177, -13.158], [-5.813, -11.102, -13.004], [-1.996, 0.041, -13.237], [-2.021, -4.231, -12.99], [-3.652, -2.042, -12.456], [-7.454, -13.238, -12.71], [-3.182, -6.72, -12.307], [-7.014, -8.628, -12.311], [-3.247, -11.471, -11.783], [-7.224, 0.028, -12.04], [-7.107, -3.906, -11.826], [-4.749, -8.324, -11.569], [-4.782, 0.087, -11.891], [-8.608, -7.052, -11.576], [-4.811, -3.563, -11.063], [-3.805, -13.469, -10.446], [-7.568, -1.862, -10.487], [-8.557, -11.929, -11.006], [-3.876, -5.609, -10.238], [-7.71, -9.803, -10.272], [-7.756, -5.464, -10.117], [-3.907, -9.914, -10.096], [-3.757, -1.3, -10.062], [-7.788, -14.047, -10.062], [-5.761, -13.505, -8.93], [-9.713, -13.47, -8.838], [-1.756, -1.861, -8.942], [-5.769, -1.92, -8.902], [-9.624, -9.504, -8.875], [-5.798, -5.891, -8.863], [-1.994, -5.585, -8.792], [-5.85, -9.801, -8.789], [-9.587, -15.391, -7.463], [-5.636, -15.368, -7.511], [-1.949, -7.596, -7.504], [-9.638, -11.498, -7.518], [-5.771, -3.884, -7.536], [-5.8, -7.796, -7.5], [-5.787, -11.675, -7.444], [-1.935, -3.71, -7.458], [-3.771, -0.006, -6.157], [-7.724, -11.56, -6.122], [-7.715, -7.692, -6.13], [0.053, -0.005, -6.083], [-3.848, -11.541, -6.119], [-3.868, -7.695, -6.133], [-3.869, -3.822, -6.125], [-7.682, -3.835, -6.132], [-7.693, -13.462, -4.76], [-7.693, -9.616, -4.76], [-7.693, -5.77, -4.76], [-3.846, -13.462, -4.76], [-3.846, -9.616, -4.76], [-3.846, -5.77, -4.76], [-3.846, -1.923, -4.76], [-7.693, -1.923, -4.76], [-1.923, -1.923, -3.4], [-5.77, -13.462, -3.4], [-5.77, -9.616, -3.4], [-5.77, -1.923, -3.4], [-9.616, -13.462, -3.4], [-9.616, -9.616, -3.4], [-1.923, -5.77, -3.4], [-5.77, -5.77, -3.4], [-1.923, 0.0, -2.04], [-5.77, -11.539, -2.04], [-5.77, -7.693, -2.04], [-5.77, 0.0, -2.04], [-9.616, -11.539, -2.04], [-9.616, -7.693, -2.04], [-1.923, -3.846, -2.04], [-5.77, -3.846, -2.04], [-7.693, -3.846, -0.68], [0.0, 0.0, -0.68], [-3.846, -11.539, -0.68], [-3.846, -3.846, -0.68], [-3.846, 0.0, -0.68], [-7.693, -11.539, -0.68], [-7.693, -7.693, -0.68], [-3.846, -7.693, -0.68], [-7.693, -1.923, 0.68], [-3.846, -13.462, 0.68], [-3.846, -9.616, 0.68], [-3.846, -1.923, 0.68], [-7.693, -13.462, 0.68], [-7.693, -9.616, 0.68], [-7.693, -5.77, 0.68], [-3.846, -5.77, 0.68], [-5.77, -5.77, 2.04], [-5.77, -1.923, 2.04], [-9.616, -13.462, 2.04], [-1.923, -5.77, 2.04], [-1.923, -1.923, 2.04], [-5.77, -13.462, 2.04], [-5.77, -9.616, 2.04], [-9.616, -9.616, 2.04], [-5.77, -3.846, 3.4], [-5.77, 0.0, 3.4], [-9.616, -11.539, 3.4], [-1.923, -3.846, 3.4], [-1.923, 0.0, 3.4], [-5.77, -11.539, 3.4], [-5.77, -7.693, 3.4], [-9.616, -7.693, 3.4], [-3.846, -7.693, 4.76], [-3.846, -3.846, 4.76], [-3.846, 0.0, 4.76], [-7.693, -7.693, 4.76], [-7.693, -3.846, 4.76], [0.0, 0.0, 4.76], [-3.846, -11.539, 4.76], [-7.693, -11.539, 4.76], [-3.863, -5.791, 6.118], [-3.881, -1.929, 6.136], [-7.685, -13.459, 6.122], [-7.683, -5.774, 6.12], [-7.727, -1.919, 6.136], [-3.865, -13.443, 6.12], [-3.77, -9.617, 6.152], [-7.638, -9.617, 6.096], [-9.622, -13.349, 7.453], [-1.926, -5.891, 7.449], [-5.728, -9.619, 7.463], [-5.814, -1.822, 7.508], [-1.967, -2.03, 7.508], [-5.772, -5.714, 7.509], [-5.774, -13.525, 7.511], [-9.489, -9.62, 7.518], [-9.674, -15.208, 8.821], [-1.971, -4.033, 8.815], [-5.799, -7.683, 8.843], [-5.801, -11.556, 8.843], [-5.832, -3.734, 8.873], [-1.993, -0.121, 8.875], [-9.408, -7.741, 8.934], [-9.41, -11.498, 8.936], [-3.781, -11.303, 10.029], [-3.777, -7.93, 10.027], [-7.748, -4.192, 10.197], [-7.758, -15.049, 10.199], [-3.897, -15.302, 10.224], [-3.885, -3.943, 10.215], [-7.52, -7.739, 10.497], [-7.521, -11.5, 10.497], [-4.811, -13.393, 11.25], [-4.801, -5.84, 11.256], [-4.789, -1.388, 11.48], [-0.943, -2.454, 11.459], [-4.675, -9.618, 11.583], [-7.106, -5.784, 11.873], [-7.113, -13.457, 11.87], [-7.09, -9.62, 11.967], [-6.997, -0.971, 12.257], [-3.147, -2.884, 12.243], [-3.563, -7.525, 12.341], [-3.565, -11.717, 12.343], [-9.653, -13.913, 13.1], [-1.953, -5.34, 13.078], [-9.64, -9.624, 13.282], [-2.103, -0.652, 13.535], [-5.952, -3.222, 13.527], [-6.038, -11.745, 13.735], [-6.037, -7.515, 13.731], [-7.347, -5.256, 14.794], [-7.347, -14.009, 14.788], [-7.306, -9.63, 14.939], [-7.388, -0.812, 14.961], [-3.544, -3.064, 14.95], [-3.458, -11.783, 15.018], [-3.461, -7.496, 15.018], [-4.752, -13.987, 15.845], [-8.615, -11.833, 15.822], [-4.729, -9.638, 15.95], [-0.969, -3.074, 15.735], [-4.807, -0.807, 15.727], [-8.618, -7.432, 15.823], [-4.742, -5.278, 15.837], [-7.289, -14.029, 17.616], [-3.422, -11.846, 17.761], [-7.294, -9.634, 17.716], [-3.463, -3.014, 17.664], [-7.303, -0.858, 17.672], [-3.425, -7.417, 17.757], [-7.287, -5.231, 17.614], [-4.75, -14.044, 18.625], [-8.544, -11.85, 18.634], [-4.71, -9.629, 18.691], [-0.898, -3.059, 18.556], [-4.739, -0.806, 18.56], [-8.547, -7.411, 18.626], [-4.747, -5.208, 18.614], [-2.175, -0.847, 19.976], [-9.866, -14.026, 20.01], [-6.021, -11.832, 20.026], [-2.162, -5.243, 20.004], [-6.02, -3.032, 19.968], [-9.863, -9.635, 20.048], [-6.016, -7.436, 20.013], [-4.702, -14.006, 21.411], [-8.594, -11.812, 21.434], [-4.746, -9.665, 21.482], [-0.858, -3.03, 21.356], [-4.71, -0.849, 21.357], [-8.578, -7.458, 21.426], [-4.696, -5.298, 21.394], [-7.276, -14.024, 22.301], [-3.435, -11.835, 22.385], [-7.294, -9.643, 22.388], [-3.436, -3.063, 22.263], [-7.269, -0.841, 22.282], [-3.433, -7.48, 22.359], [-7.273, -5.251, 22.293], [-4.74, -14.042, 24.173], [-8.609, -11.845, 24.221], [-4.776, -9.659, 24.247], [-0.883, -3.053, 24.114], [-4.734, -0.862, 24.121], [-8.592, -7.449, 24.199], [-4.742, -5.271, 24.15], [-7.304, -14.049, 25.061], [-3.493, -11.856, 25.182], [-7.35, -9.639, 25.189], [-3.444, -3.068, 25.006], [-7.28, -0.865, 25.042], [-3.465, -7.472, 25.124], [-7.293, -5.238, 25.062], [-2.178, -0.854, 26.351], [-9.812, -14.033, 26.479], [-6.008, -11.8, 26.502], [-2.181, -5.26, 26.394], [-5.971, -3.069, 26.448], [-9.849, -9.684, 26.538], [-5.959, -7.445, 26.522], [-7.284, -13.987, 27.853], [-3.285, -11.868, 28.012], [-7.129, -9.607, 28.014], [-3.47, -3.072, 27.788], [-7.296, -0.848, 27.792], [-3.426, -7.453, 27.931], [-7.26, -5.265, 27.828]]}}, {"contact_face": "(0001)", "contact_strains_percent": [5.6, 1.6], "area_angstrom2": 88.8, "formula": "Pt37Si102Sn45", "electron_barrier_eV": 0.82, "hole_barrier_eV": 0.3, "interface_energy_J_per_m2": 0.48, "k_mesh": [4, 2, 1], "largest_force_eV_per_angstrom": 0.094, "relaxation_settled": true, "thickest_mixed_layer_angstrom": 0.8, "contact_atoms": 82, "contact_atoms_over_3.6_angstrom_from_the_semiconductors": 60, "structure_from_the_learned_potential": {"lattice_angstrom": [[-7.693, 0.0, 0.0], [-3.846, -11.539, 0.0], [1.142, -4.153, 43.394]], "species": ["Sn", "Sn", "Sn", "Sn", "Sn", "Sn", "Sn", "Sn", "Sn", "Sn", "Pt", "Pt", "Pt", "Pt", "Pt", "Pt", "Si", "Si", "Si", "Si", "Si", "Si", "Si", "Si", "Si", "Si", "Si", "Si", "Si", "Si", "Si", "Si", "Si", "Si", "Si", "Si", "Si", "Si", "Si", "Si", "Si", "Si", "Si", "Si", "Si", "Si", "Si", "Si", "Si", "Si", "Si", "Si", "Si", "Si", "Si", "Si", "Si", "Si", "Si", "Si", "Si", "Si", "Si", "Si", "Si", "Si", "Si", "Si", "Si", "Si", "Si", "Si", "Si", "Si", "Si", "Si", "Si", "Si", "Si", "Si", "Si", "Si", "Si", "Si", "Si", "Si", "Si", "Si", "Si", "Si", "Si", "Si", "Si", "Si", "Si", "Si", "Si", "Si", "Si", "Si", "Si", "Si", "Si", "Si", "Si", "Si", "Si", "Si", "Si", "Si", "Si", "Si", "Si", "Si", "Si", "Si", "Si", "Pt", "Pt", "Pt", "Pt", "Pt", "Si", "Pt", "Sn", "Sn", "Sn", "Sn", "Sn", "Pt", "Pt", "Pt", "Pt", "Pt", "Sn", "Sn", "Sn", "Sn", "Sn", "Sn", "Sn", "Sn", "Sn", "Sn", "Pt", "Pt", "Pt", "Pt", "Pt", "Sn", "Sn", "Sn", "Sn", "Sn", "Pt", "Pt", "Pt", "Pt", "Pt", "Sn", "Sn", "Sn", "Sn", "Sn", "Sn", "Sn", "Sn", "Sn", "Sn", "Pt", "Pt", "Pt", "Pt", "Pt", "Sn", "Sn", "Sn", "Sn", "Sn", "Pt", "Pt", "Pt", "Pt", "Pt"], "cartesian_positions_angstrom": [[-8.277, -5.319, -15.186], [-8.053, -10.082, -15.129], [-4.136, -7.556, -15.145], [-4.442, -3.114, -15.083], [-0.482, -0.683, -15.087], [-1.842, -2.941, -13.245], [-5.734, -5.599, -13.231], [-5.3, -9.732, -13.19], [-9.164, -7.789, -13.164], [-5.603, -0.729, -13.116], [-7.828, -10.048, -12.372], [-8.321, -5.266, -12.323], [-4.496, -3.24, -12.279], [-4.035, -7.424, -12.276], [-0.617, -0.782, -12.256], [-10.594, -10.0, -11.984], [-3.077, -5.188, -11.858], [-6.89, -3.4, -11.686], [-2.844, -0.361, -11.568], [-3.83, -2.042, -10.269], [-7.698, -8.929, -10.242], [-7.774, -6.398, -10.23], [-7.681, -1.814, -10.184], [-3.87, -8.899, -10.146], [-3.853, -6.398, -9.961], [-9.598, -9.478, -8.905], [-5.808, -9.498, -8.912], [-5.862, -5.818, -8.895], [-5.727, -1.79, -8.877], [-1.92, -2.067, -8.868], [-9.57, -5.928, -8.759], [-1.93, -0.002, -7.612], [-5.776, -3.813, -7.582], [-9.596, -11.432, -7.529], [-1.911, -3.932, -7.476], [-5.791, -7.672, -7.424], [-9.608, -7.741, -7.338], [-7.679, -7.699, -6.054], [-7.67, -3.855, -6.139], [-3.868, -7.693, -6.077], [-3.864, -3.86, -6.152], [-3.823, 0.023, -6.16], [-0.011, 0.016, -6.178], [-7.693, -5.77, -4.76], [-7.693, -1.923, -4.76], [-3.846, -5.77, -4.76], [-3.846, -1.923, -4.76], [-7.693, -9.616, -4.76], [-3.846, -9.616, -4.76], [-5.77, -9.616, -3.4], [-5.77, -5.77, -3.4], [-9.616, -9.616, -3.4], [-1.923, -5.77, -3.4], [-1.923, -1.923, -3.4], [-5.77, -1.923, -3.4], [-5.77, -7.693, -2.04], [-5.77, -3.846, -2.04], [-9.616, -7.693, -2.04], [-1.923, -3.846, -2.04], [-1.923, 0.0, -2.04], [-5.77, 0.0, -2.04], [0.0, 0.0, -0.68], [-3.846, -7.693, -0.68], [-3.846, 0.0, -0.68], [-7.693, -7.693, -0.68], [-7.693, -3.846, -0.68], [-3.846, -3.846, -0.68], [-3.846, -9.616, 0.68], [-3.846, -5.77, 0.68], [-7.693, -9.616, 0.68], [-7.693, -5.77, 0.68], [-7.693, -1.923, 0.68], [-3.846, -1.923, 0.68], [-5.77, -1.923, 2.04], [-9.616, -9.616, 2.04], [-1.923, -1.923, 2.04], [-5.77, -9.616, 2.04], [-5.77, -5.77, 2.04], [-1.923, -5.77, 2.04], [-5.77, 0.0, 3.4], [-9.616, -7.693, 3.4], [-1.923, 0.0, 3.4], [-5.77, -7.693, 3.4], [-5.77, -3.846, 3.4], [-1.923, -3.846, 3.4], [-3.846, -3.846, 4.76], [-3.846, 0.0, 4.76], [-7.693, -3.846, 4.76], [0.0, 0.0, 4.76], [-3.846, -7.693, 4.76], [-7.693, -7.693, 4.76], [-3.854, -1.931, 6.106], [-7.7, -9.615, 6.139], [-7.676, -1.918, 6.094], [-3.836, -9.607, 6.137], [-3.868, -5.77, 6.153], [-7.701, -5.782, 6.129], [-1.912, -1.873, 7.41], [-5.766, -9.545, 7.491], [-9.617, -5.789, 7.499], [-5.773, -1.961, 7.477], [-9.615, -9.667, 7.535], [-5.808, -5.781, 7.543], [-1.863, -3.782, 8.757], [-5.736, -11.497, 8.769], [-9.568, -7.722, 8.889], [-5.921, -3.847, 8.894], [-5.745, -0.094, 8.897], [-5.827, -7.679, 8.966], [-3.855, -3.897, 9.971], [-7.609, -11.46, 10.193], [-7.718, -0.154, 10.211], [-3.816, -7.881, 10.232], [-7.838, -3.738, 10.398], [-7.753, -7.64, 10.431], [-2.913, -1.869, 11.205], [-2.94, -5.622, 11.302], [-3.399, -9.843, 11.539], [-7.672, -9.648, 11.718], [-8.301, -5.652, 11.746], [-8.298, -1.812, 11.836], [-4.095, -3.555, 12.313], [-5.494, -9.141, 12.344], [-4.035, -7.272, 12.582], [-5.999, -5.612, 13.053], [-5.857, -1.694, 13.267], [-5.789, -11.515, 13.575], [-9.382, -8.702, 13.52], [-1.781, -4.085, 13.699], [-8.302, -11.126, 14.612], [-4.425, -9.052, 14.638], [-8.306, -6.436, 14.72], [-8.255, -1.963, 14.84], [-4.46, -4.192, 14.893], [-3.286, -1.879, 15.673], [-10.829, -11.207, 15.62], [-6.985, -8.759, 15.522], [-3.3, -6.592, 15.487], [-6.999, -4.195, 15.743], [-8.304, -1.914, 17.579], [-8.243, -11.05, 17.453], [-4.411, -8.912, 17.446], [-8.304, -6.525, 17.457], [-4.396, -4.242, 17.61], [-3.236, -1.797, 18.374], [-10.826, -11.132, 18.359], [-7.008, -8.756, 18.294], [-3.193, -6.593, 18.291], [-7.059, -4.215, 18.419], [-1.864, -4.494, 19.811], [-5.721, -2.071, 19.73], [-5.696, -11.318, 19.758], [-9.545, -8.985, 19.699], [-5.703, -6.708, 19.708], [-3.154, -2.308, 21.1], [-10.879, -11.533, 21.117], [-7.019, -9.215, 21.065], [-3.147, -6.875, 21.088], [-6.982, -4.624, 21.147], [-8.243, -2.287, 21.973], [-8.261, -11.495, 21.958], [-4.399, -9.165, 21.946], [-8.235, -6.896, 21.969], [-4.396, -4.561, 21.987], [-3.164, -2.23, 23.842], [-10.883, -11.491, 23.846], [-7.008, -9.211, 23.817], [-3.174, -6.857, 23.834], [-6.99, -4.577, 23.874], [-8.255, -2.251, 24.712], [-8.28, -11.45, 24.724], [-4.426, -9.138, 24.701], [-8.245, -6.878, 24.691], [-4.37, -4.519, 24.734], [-1.841, -4.729, 26.092], [-5.66, -2.415, 26.075], [-5.687, -11.692, 26.096], [-9.598, -9.245, 25.971], [-5.753, -7.037, 26.084], [-8.14, -2.509, 27.476], [-8.123, -11.938, 27.464], [-4.481, -9.568, 27.454], [-8.378, -7.14, 27.453], [-4.44, -4.964, 27.487]]}, "structure_relaxed_in_r2scan": {"lattice_angstrom": [[-7.693, 0.0, 0.0], [-3.846, -11.539, 0.0], [1.115, -4.005, 43.446]], "species": ["Sn", "Sn", "Sn", "Sn", "Sn", "Sn", "Sn", "Sn", "Sn", "Sn", "Pt", "Pt", "Pt", "Pt", "Pt", "Pt", "Si", "Si", "Si", "Si", "Si", "Si", "Si", "Si", "Si", "Si", "Si", "Si", "Si", "Si", "Si", "Si", "Si", "Si", "Si", "Si", "Si", "Si", "Si", "Si", "Si", "Si", "Si", "Si", "Si", "Si", "Si", "Si", "Si", "Si", "Si", "Si", "Si", "Si", "Si", "Si", "Si", "Si", "Si", "Si", "Si", "Si", "Si", "Si", "Si", "Si", "Si", "Si", "Si", "Si", "Si", "Si", "Si", "Si", "Si", "Si", "Si", "Si", "Si", "Si", "Si", "Si", "Si", "Si", "Si", "Si", "Si", "Si", "Si", "Si", "Si", "Si", "Si", "Si", "Si", "Si", "Si", "Si", "Si", "Si", "Si", "Si", "Si", "Si", "Si", "Si", "Si", "Si", "Si", "Si", "Si", "Si", "Si", "Si", "Si", "Si", "Si", "Pt", "Pt", "Pt", "Pt", "Pt", "Si", "Pt", "Sn", "Sn", "Sn", "Sn", "Sn", "Pt", "Pt", "Pt", "Pt", "Pt", "Sn", "Sn", "Sn", "Sn", "Sn", "Sn", "Sn", "Sn", "Sn", "Sn", "Pt", "Pt", "Pt", "Pt", "Pt", "Sn", "Sn", "Sn", "Sn", "Sn", "Pt", "Pt", "Pt", "Pt", "Pt", "Sn", "Sn", "Sn", "Sn", "Sn", "Sn", "Sn", "Sn", "Sn", "Sn", "Pt", "Pt", "Pt", "Pt", "Pt", "Sn", "Sn", "Sn", "Sn", "Sn", "Pt", "Pt", "Pt", "Pt", "Pt"], "cartesian_positions_angstrom": [[-8.281, -5.307, -15.182], [-8.061, -10.112, -15.133], [-4.127, -7.564, -15.152], [-4.447, -3.117, -15.04], [-0.499, -0.704, -15.059], [-1.848, -2.926, -13.229], [-5.745, -5.567, -13.285], [-5.353, -9.697, -13.2], [-9.154, -7.753, -13.208], [-5.62, -0.743, -13.115], [-7.871, -10.039, -12.365], [-8.324, -5.264, -12.329], [-4.513, -3.274, -12.246], [-4.041, -7.372, -12.331], [-0.662, -0.699, -12.257], [-10.629, -9.944, -12.054], [-3.05, -5.189, -11.806], [-6.822, -3.582, -11.495], [-2.873, -0.331, -11.542], [-3.856, -2.034, -10.249], [-7.695, -8.939, -10.225], [-7.786, -6.417, -10.234], [-7.695, -1.817, -10.221], [-3.805, -8.927, -10.127], [-3.873, -6.465, -9.957], [-9.564, -9.48, -8.852], [-5.778, -9.504, -8.928], [-5.875, -5.808, -8.908], [-5.758, -1.775, -8.874], [-1.925, -2.06, -8.874], [-9.583, -5.927, -8.768], [-1.925, -0.001, -7.61], [-5.783, -3.809, -7.588], [-9.591, -11.437, -7.503], [-1.919, -3.932, -7.486], [-5.786, -7.671, -7.437], [-9.606, -7.727, -7.316], [-7.668, -7.699, -6.052], [-7.673, -3.857, -6.146], [-3.875, -7.691, -6.074], [-3.872, -3.859, -6.157], [-3.815, 0.02, -6.155], [-0.013, 0.016, -6.172], [-7.693, -5.77, -4.76], [-7.693, -1.923, -4.76], [-3.846, -5.77, -4.76], [-3.846, -1.923, -4.76], [-7.693, -9.616, -4.76], [-3.846, -9.616, -4.76], [-5.77, -9.616, -3.4], [-5.77, -5.77, -3.4], [-9.616, -9.616, -3.4], [-1.923, -5.77, -3.4], [-1.923, -1.923, -3.4], [-5.77, -1.923, -3.4], [-5.77, -7.693, -2.04], [-5.77, -3.846, -2.04], [-9.616, -7.693, -2.04], [-1.923, -3.846, -2.04], [-1.923, 0.0, -2.04], [-5.77, 0.0, -2.04], [0.0, 0.0, -0.68], [-3.846, -7.693, -0.68], [-3.846, 0.0, -0.68], [-7.693, -7.693, -0.68], [-7.693, -3.846, -0.68], [-3.846, -3.846, -0.68], [-3.846, -9.616, 0.68], [-3.846, -5.77, 0.68], [-7.693, -9.616, 0.68], [-7.693, -5.77, 0.68], [-7.693, -1.923, 0.68], [-3.846, -1.923, 0.68], [-5.77, -1.923, 2.04], [-9.616, -9.616, 2.04], [-1.923, -1.923, 2.04], [-5.77, -9.616, 2.04], [-5.77, -5.77, 2.04], [-1.923, -5.77, 2.04], [-5.77, 0.0, 3.4], [-9.616, -7.693, 3.4], [-1.923, 0.0, 3.4], [-5.77, -7.693, 3.4], [-5.77, -3.846, 3.4], [-1.923, -3.846, 3.4], [-3.846, -3.846, 4.76], [-3.846, 0.0, 4.76], [-7.693, -3.846, 4.76], [0.0, 0.0, 4.76], [-3.846, -7.693, 4.76], [-7.693, -7.693, 4.76], [-3.854, -1.93, 6.11], [-7.704, -9.614, 6.14], [-7.672, -1.916, 6.096], [-3.84, -9.608, 6.134], [-3.868, -5.771, 6.15], [-7.694, -5.782, 6.118], [-1.905, -1.872, 7.415], [-5.768, -9.551, 7.494], [-9.607, -5.795, 7.476], [-5.771, -1.957, 7.486], [-9.626, -9.665, 7.53], [-5.808, -5.784, 7.538], [-1.846, -3.796, 8.731], [-5.726, -11.496, 8.784], [-9.564, -7.718, 8.88], [-5.934, -3.852, 8.894], [-5.749, -0.081, 8.902], [-5.825, -7.678, 8.964], [-3.848, -3.904, 9.943], [-7.61, -11.452, 10.188], [-7.716, -0.17, 10.227], [-3.816, -7.889, 10.216], [-7.845, -3.776, 10.388], [-7.744, -7.66, 10.406], [-2.923, -1.875, 11.161], [-2.928, -5.618, 11.262], [-3.424, -9.825, 11.514], [-7.631, -9.626, 11.734], [-8.291, -5.696, 11.744], [-8.302, -1.869, 11.815], [-4.109, -3.534, 12.288], [-5.462, -9.143, 12.363], [-4.002, -7.242, 12.584], [-6.001, -5.608, 13.031], [-5.865, -1.676, 13.226], [-5.798, -11.551, 13.534], [-9.403, -8.768, 13.511], [-1.782, -4.115, 13.684], [-8.289, -11.181, 14.623], [-4.401, -9.063, 14.634], [-8.306, -6.475, 14.732], [-8.221, -1.997, 14.822], [-4.431, -4.244, 14.868], [-3.239, -1.939, 15.688], [-10.827, -11.244, 15.623], [-6.979, -8.808, 15.523], [-3.25, -6.629, 15.522], [-6.978, -4.247, 15.732], [-8.285, -1.944, 17.548], [-8.244, -11.075, 17.416], [-4.408, -8.938, 17.432], [-8.292, -6.54, 17.462], [-4.392, -4.264, 17.582], [-3.229, -1.816, 18.369], [-10.821, -11.175, 18.356], [-7.006, -8.808, 18.294], [-3.197, -6.622, 18.294], [-7.047, -4.244, 18.42], [-1.868, -4.477, 19.818], [-5.723, -2.095, 19.767], [-5.722, -11.328, 19.78], [-9.556, -9.017, 19.719], [-5.724, -6.717, 19.723], [-3.169, -2.294, 21.103], [-10.896, -11.507, 21.118], [-7.024, -9.175, 21.08], [-3.147, -6.856, 21.088], [-6.98, -4.584, 21.158], [-8.254, -2.279, 22.001], [-8.27, -11.486, 21.956], [-4.393, -9.162, 21.96], [-8.233, -6.87, 21.998], [-4.392, -4.571, 22.008], [-3.17, -2.241, 23.828], [-10.88, -11.517, 23.834], [-7.005, -9.226, 23.805], [-3.151, -6.877, 23.832], [-6.987, -4.572, 23.876], [-8.272, -2.284, 24.74], [-8.282, -11.484, 24.698], [-4.417, -9.19, 24.692], [-8.208, -6.913, 24.721], [-4.36, -4.557, 24.736], [-1.855, -4.658, 26.071], [-5.668, -2.366, 26.078], [-5.693, -11.615, 26.07], [-9.584, -9.219, 25.983], [-5.725, -6.971, 26.071], [-8.167, -2.363, 27.525], [-8.134, -11.766, 27.471], [-4.511, -9.407, 27.464], [-8.434, -6.979, 27.496], [-4.496, -4.826, 27.521]]}}, {"contact_face": "(0001)", "contact_strains_percent": [6.5, -2.0], "area_angstrom2": 103.6, "formula": "Pt32Si108Sn36", "electron_barrier_eV": 0.66, "hole_barrier_eV": 0.46, "interface_energy_J_per_m2": 0.56, "rough_electron_barriers_at_the_semiconductors_upper_and_lower_faces_from_the_field_in_its_middle_eV": [0.79, 0.54], "k_mesh": [4, 2, 1], "largest_force_eV_per_angstrom": 0.062, "relaxation_settled": true, "thickest_mixed_layer_angstrom": 0.3, "contact_atoms": 68, "contact_atoms_over_3.6_angstrom_from_the_semiconductors": 42, "structure_from_the_learned_potential": {"lattice_angstrom": [[3.846, 7.693, 0.0], [-11.539, 3.846, 0.0], [-0.551, 0.858, 34.855]], "species": ["Pt", "Pt", "Pt", "Pt", "Pt", "Pt", "Sn", "Sn", "Sn", "Sn", "Sn", "Sn", "Pt", "Pt", "Pt", "Pt", "Pt", "Pt", "Si", "Si", "Si", "Si", "Pt", "Si", "Si", "Si", "Si", "Si", "Si", "Si", "Si", "Si", "Si", "Si", "Si", "Si", "Si", "Si", "Si", "Si", "Si", "Si", "Si", "Si", "Si", "Si", "Si", "Si", "Si", "Si", "Si", "Si", "Si", "Si", "Si", "Si", "Si", "Si", "Si", "Si", "Si", "Si", "Si", "Si", "Si", "Si", "Si", "Si", "Si", "Si", "Si", "Si", "Si", "Si", "Si", "Si", "Si", "Si", "Si", "Si", "Si", "Si", "Si", "Si", "Si", "Si", "Si", "Si", "Si", "Si", "Si", "Si", "Si", "Si", "Si", "Si", "Si", "Si", "Si", "Si", "Si", "Si", "Si", "Si", "Si", "Si", "Si", "Si", "Si", "Si", "Si", "Si", "Si", "Si", "Si", "Si", "Si", "Si", "Si", "Si", "Si", "Si", "Si", "Si", "Si", "Si", "Pt", "Pt", "Pt", "Si", "Pt", "Pt", "Pt", "Pt", "Sn", "Sn", "Sn", "Sn", "Sn", "Sn", "Sn", "Sn", "Sn", "Sn", "Sn", "Sn", "Pt", "Pt", "Pt", "Pt", "Pt", "Pt", "Sn", "Sn", "Sn", "Sn", "Sn", "Sn", "Pt", "Pt", "Pt", "Pt", "Pt", "Pt", "Sn", "Sn", "Sn", "Sn", "Sn", "Sn", "Sn", "Sn", "Sn", "Sn", "Sn", "Sn"], "cartesian_positions_angstrom": [[-5.58, 2.336, -13.808], [-1.155, 2.334, -13.799], [0.744, 6.183, -13.794], [-8.259, 6.259, -13.752], [-6.249, 10.073, -13.727], [-3.837, 6.264, -13.655], [1.006, 3.662, -12.786], [-6.141, 7.654, -12.458], [2.471, 7.68, -12.294], [-1.856, 7.673, -12.283], [-3.867, 3.91, -12.228], [-8.427, 3.967, -12.126], [-6.174, 2.774, -11.129], [-1.838, 2.585, -11.062], [-6.881, 10.725, -11.0], [0.268, 6.579, -10.88], [-4.137, 6.609, -10.813], [-8.087, 6.52, -10.851], [-6.175, 5.122, -10.57], [-1.382, 4.905, -10.484], [0.191, 8.87, -10.192], [-3.816, 8.891, -10.149], [0.721, 3.737, -10.187], [-7.851, 8.79, -10.061], [0.146, 1.303, -10.05], [1.755, 5.799, -9.038], [-5.734, 9.661, -9.002], [-5.572, 1.946, -8.929], [-9.345, 5.891, -8.931], [-2.666, 5.783, -8.728], [-1.795, 1.891, -8.734], [-5.097, 5.827, -8.605], [-9.537, 3.886, -7.586], [1.826, 3.91, -7.519], [-1.991, 7.709, -7.538], [-5.808, 7.776, -7.492], [-5.655, 3.809, -7.456], [1.916, 7.607, -7.5], [-1.972, 3.847, -7.428], [0.045, -0.005, -6.174], [-0.032, 3.859, -6.108], [-7.655, 3.849, -6.158], [-7.742, 7.706, -6.145], [-0.03, 7.674, -6.157], [-3.829, 3.817, -6.037], [-3.878, 7.742, -6.114], [0.0, 1.923, -4.76], [0.0, 5.77, -4.76], [-7.693, 5.77, -4.76], [-7.693, 9.616, -4.76], [-3.846, 1.923, -4.76], [-3.846, 5.77, -4.76], [-3.846, 9.616, -4.76], [-5.77, 9.616, -3.4], [-9.616, 5.77, -3.4], [-5.77, 1.923, -3.4], [-5.77, 5.77, -3.4], [1.923, 5.77, -3.4], [-1.923, 1.923, -3.4], [-1.923, 5.77, -3.4], [-9.616, 3.846, -2.04], [-9.616, 7.693, -2.04], [-5.77, 3.846, -2.04], [-5.77, 7.693, -2.04], [1.923, 7.693, -2.04], [-1.923, 3.846, -2.04], [-1.923, 7.693, -2.04], [-3.846, 7.693, -0.68], [-7.693, 3.846, -0.68], [0.0, 7.693, -0.68], [-3.846, 3.846, -0.68], [-7.693, 7.693, -0.68], [0.0, 0.0, -0.68], [0.0, 3.846, -0.68], [-3.846, 9.616, 0.68], [-7.693, 5.77, 0.68], [-3.846, 1.923, 0.68], [-3.846, 5.77, 0.68], [-7.693, 9.616, 0.68], [0.0, 1.923, 0.68], [0.0, 5.77, 0.68], [-1.923, 5.77, 2.04], [-5.77, 1.923, 2.04], [1.923, 5.77, 2.04], [-1.923, 1.923, 2.04], [-5.77, 5.77, 2.04], [-5.77, 9.616, 2.04], [-9.616, 5.77, 2.04], [-1.923, 7.693, 3.4], [-5.77, 3.846, 3.4], [1.923, 7.693, 3.4], [-1.923, 3.846, 3.4], [-5.77, 7.693, 3.4], [-9.616, 3.846, 3.4], [-9.616, 7.693, 3.4], [0.0, 3.846, 4.76], [0.0, 7.693, 4.76], [-7.693, 7.693, 4.76], [0.0, 0.0, 4.76], [-3.846, 3.846, 4.76], [-3.846, 7.693, 4.76], [-7.693, 3.846, 4.76], [-0.058, 5.762, 6.112], [-3.869, 1.928, 6.162], [-7.634, 9.616, 6.136], [-0.064, 1.917, 6.113], [-3.866, 5.766, 6.16], [-3.707, 9.611, 6.099], [-7.732, 5.781, 6.105], [-9.678, 5.829, 7.427], [-5.595, 9.585, 7.422], [1.898, 5.777, 7.422], [-5.844, 5.815, 7.49], [-1.962, 1.938, 7.534], [-1.942, 5.781, 7.57], [-1.892, 9.507, 7.635], [-9.637, 3.863, 8.696], [-5.748, 3.866, 8.795], [1.468, 7.68, 8.816], [1.874, 3.874, 8.83], [-5.494, 7.725, 8.875], [-1.653, 3.857, 8.919], [-7.954, 10.849, 9.284], [-1.973, 7.561, 9.167], [-7.418, 8.624, 9.883], [-4.042, 4.588, 10.241], [0.204, 4.286, 10.37], [-3.977, 7.031, 10.608], [-0.019, 7.249, 10.624], [-8.502, 4.608, 10.671], [-8.734, 7.031, 11.076], [-6.333, 3.669, 11.114], [-2.23, 3.379, 11.225], [-6.613, 10.926, 11.231], [-4.356, 9.487, 11.804], [-4.316, 1.911, 11.82], [0.257, 1.978, 11.83], [2.13, 5.885, 11.852], [-6.296, 6.232, 11.922], [-1.88, 5.917, 11.998], [-8.877, 7.092, 13.806], [-6.315, 3.45, 13.805], [-1.905, 3.16, 13.891], [0.159, 7.255, 13.913], [-6.839, 10.892, 13.863], [-4.136, 7.125, 13.95], [-4.536, 9.682, 14.667], [-6.495, 6.01, 14.665], [0.449, 1.928, 14.638], [-4.211, 2.063, 14.69], [2.4, 5.858, 14.618], [-1.921, 5.748, 14.754], [-8.634, 4.556, 16.011], [-6.746, 8.419, 16.075], [0.34, 4.488, 16.004], [-4.196, 4.532, 16.093], [-1.572, 0.666, 16.163], [-2.279, 8.4, 16.207], [-4.573, 9.646, 17.47], [-6.525, 5.768, 17.463], [0.56, 2.013, 17.452], [-3.857, 1.895, 17.449], [2.478, 5.799, 17.431], [-2.17, 5.874, 17.529], [-6.818, 10.958, 18.305], [-8.762, 7.101, 18.36], [-1.717, 3.304, 18.333], [-6.159, 3.219, 18.328], [0.15, 7.011, 18.329], [-4.397, 7.111, 18.446], [-4.565, 9.723, 20.226], [-6.603, 5.76, 20.262], [0.508, 1.909, 20.198], [-3.938, 1.924, 20.188], [2.515, 5.892, 20.18], [-2.123, 5.818, 20.315]]}, "structure_relaxed_in_r2scan": {"lattice_angstrom": [[3.846, 7.693, 0.0], [-11.539, 3.846, 0.0], [-0.517, 0.928, 34.871]], "species": ["Pt", "Pt", "Pt", "Pt", "Pt", "Pt", "Sn", "Sn", "Sn", "Sn", "Sn", "Sn", "Pt", "Pt", "Pt", "Pt", "Pt", "Pt", "Si", "Si", "Si", "Si", "Pt", "Si", "Si", "Si", "Si", "Si", "Si", "Si", "Si", "Si", "Si", "Si", "Si", "Si", "Si", "Si", "Si", "Si", "Si", "Si", "Si", "Si", "Si", "Si", "Si", "Si", "Si", "Si", "Si", "Si", "Si", "Si", "Si", "Si", "Si", "Si", "Si", "Si", "Si", "Si", "Si", "Si", "Si", "Si", "Si", "Si", "Si", "Si", "Si", "Si", "Si", "Si", "Si", "Si", "Si", "Si", "Si", "Si", "Si", "Si", "Si", "Si", "Si", "Si", "Si", "Si", "Si", "Si", "Si", "Si", "Si", "Si", "Si", "Si", "Si", "Si", "Si", "Si", "Si", "Si", "Si", "Si", "Si", "Si", "Si", "Si", "Si", "Si", "Si", "Si", "Si", "Si", "Si", "Si", "Si", "Si", "Si", "Si", "Si", "Si", "Si", "Si", "Si", "Si", "Pt", "Pt", "Pt", "Si", "Pt", "Pt", "Pt", "Pt", "Sn", "Sn", "Sn", "Sn", "Sn", "Sn", "Sn", "Sn", "Sn", "Sn", "Sn", "Sn", "Pt", "Pt", "Pt", "Pt", "Pt", "Pt", "Sn", "Sn", "Sn", "Sn", "Sn", "Sn", "Pt", "Pt", "Pt", "Pt", "Pt", "Pt", "Sn", "Sn", "Sn", "Sn", "Sn", "Sn", "Sn", "Sn", "Sn", "Sn", "Sn", "Sn"], "cartesian_positions_angstrom": [[-5.611, 2.348, -13.794], [-1.154, 2.319, -13.775], [0.668, 6.186, -13.781], [-8.287, 6.249, -13.735], [-6.323, 10.063, -13.683], [-3.86, 6.249, -13.667], [0.989, 3.66, -12.794], [-6.163, 7.62, -12.502], [2.493, 7.644, -12.361], [-1.748, 7.594, -12.425], [-3.881, 3.922, -12.219], [-8.472, 3.94, -12.144], [-6.226, 2.785, -11.148], [-1.893, 2.542, -11.048], [-6.924, 10.736, -10.953], [0.26, 6.538, -10.873], [-4.161, 6.614, -10.841], [-8.097, 6.483, -10.823], [-6.186, 5.112, -10.542], [-1.446, 4.906, -10.47], [0.164, 8.824, -10.155], [-3.841, 8.881, -10.148], [0.642, 3.74, -10.215], [-7.808, 8.737, -10.038], [0.087, 1.318, -10.05], [1.781, 5.73, -9.067], [-5.724, 9.681, -8.991], [-5.598, 1.932, -8.937], [-9.41, 5.909, -8.915], [-2.675, 5.765, -8.689], [-1.869, 1.872, -8.704], [-5.092, 5.821, -8.593], [-9.549, 3.895, -7.573], [1.861, 3.9, -7.479], [-1.978, 7.697, -7.53], [-5.798, 7.774, -7.486], [-5.675, 3.795, -7.457], [1.927, 7.541, -7.515], [-1.984, 3.827, -7.399], [0.036, -0.007, -6.17], [-0.027, 3.855, -6.105], [-7.665, 3.856, -6.152], [-7.721, 7.709, -6.127], [-0.019, 7.667, -6.159], [-3.85, 3.816, -6.036], [-3.867, 7.741, -6.113], [0.0, 1.923, -4.76], [0.0, 5.77, -4.76], [-7.693, 5.77, -4.76], [-7.693, 9.616, -4.76], [-3.846, 1.923, -4.76], [-3.846, 5.77, -4.76], [-3.846, 9.616, -4.76], [-5.77, 9.616, -3.4], [-9.616, 5.77, -3.4], [-5.77, 1.923, -3.4], [-5.77, 5.77, -3.4], [1.923, 5.77, -3.4], [-1.923, 1.923, -3.4], [-1.923, 5.77, -3.4], [-9.616, 3.846, -2.04], [-9.616, 7.693, -2.04], [-5.77, 3.846, -2.04], [-5.77, 7.693, -2.04], [1.923, 7.693, -2.04], [-1.923, 3.846, -2.04], [-1.923, 7.693, -2.04], [-3.846, 7.693, -0.68], [-7.693, 3.846, -0.68], [0.0, 7.693, -0.68], [-3.846, 3.846, -0.68], [-7.693, 7.693, -0.68], [0.0, 0.0, -0.68], [0.0, 3.846, -0.68], [-3.846, 9.616, 0.68], [-7.693, 5.77, 0.68], [-3.846, 1.923, 0.68], [-3.846, 5.77, 0.68], [-7.693, 9.616, 0.68], [0.0, 1.923, 0.68], [0.0, 5.77, 0.68], [-1.923, 5.77, 2.04], [-5.77, 1.923, 2.04], [1.923, 5.77, 2.04], [-1.923, 1.923, 2.04], [-5.77, 5.77, 2.04], [-5.77, 9.616, 2.04], [-9.616, 5.77, 2.04], [-1.923, 7.693, 3.4], [-5.77, 3.846, 3.4], [1.923, 7.693, 3.4], [-1.923, 3.846, 3.4], [-5.77, 7.693, 3.4], [-9.616, 3.846, 3.4], [-9.616, 7.693, 3.4], [0.0, 3.846, 4.76], [0.0, 7.693, 4.76], [-7.693, 7.693, 4.76], [0.0, 0.0, 4.76], [-3.846, 3.846, 4.76], [-3.846, 7.693, 4.76], [-7.693, 3.846, 4.76], [-0.074, 5.763, 6.089], [-3.855, 1.919, 6.168], [-7.651, 9.616, 6.138], [-0.086, 1.909, 6.098], [-3.855, 5.766, 6.141], [-3.727, 9.616, 6.102], [-7.739, 5.771, 6.103], [-9.708, 5.748, 7.402], [-5.613, 9.572, 7.438], [1.862, 5.768, 7.394], [-5.832, 5.785, 7.457], [-1.948, 1.904, 7.563], [-1.94, 5.774, 7.56], [-1.896, 9.498, 7.623], [-9.645, 3.831, 8.74], [-5.708, 3.86, 8.777], [1.552, 7.623, 8.849], [1.809, 3.802, 8.721], [-5.491, 7.674, 8.83], [-1.664, 3.849, 8.903], [-7.921, 10.736, 9.577], [-1.95, 7.572, 9.136], [-7.591, 8.356, 9.552], [-3.973, 4.654, 10.161], [0.229, 4.349, 10.305], [-3.956, 7.087, 10.558], [-0.031, 7.298, 10.606], [-8.333, 4.663, 10.58], [-8.751, 7.002, 11.089], [-6.244, 3.708, 11.108], [-2.216, 3.465, 11.234], [-6.466, 11.236, 11.306], [-4.355, 9.564, 11.796], [-4.255, 1.943, 11.828], [0.247, 2.138, 11.89], [2.206, 5.858, 11.874], [-6.277, 6.304, 11.926], [-1.881, 5.987, 12.011], [-8.857, 7.078, 13.812], [-6.247, 3.431, 13.798], [-1.864, 3.231, 13.887], [0.25, 7.25, 13.847], [-6.783, 10.972, 13.899], [-4.122, 7.179, 13.9], [-4.497, 9.719, 14.696], [-6.452, 5.997, 14.669], [0.446, 1.999, 14.701], [-4.1, 2.048, 14.716], [2.515, 5.826, 14.645], [-1.876, 5.819, 14.744], [-8.608, 4.586, 16.076], [-6.71, 8.454, 16.078], [0.346, 4.558, 16.041], [-4.187, 4.58, 16.106], [-1.581, 0.714, 16.174], [-2.249, 8.438, 16.203], [-4.57, 9.731, 17.508], [-6.522, 5.858, 17.486], [0.597, 2.03, 17.484], [-3.858, 1.949, 17.485], [2.46, 5.883, 17.456], [-2.129, 5.903, 17.528], [-6.832, 10.989, 18.362], [-8.766, 7.18, 18.384], [-1.708, 3.335, 18.367], [-6.15, 3.282, 18.346], [0.144, 7.085, 18.38], [-4.366, 7.174, 18.448], [-4.567, 9.796, 20.268], [-6.599, 5.826, 20.264], [0.53, 1.957, 20.218], [-3.918, 2.02, 20.22], [2.501, 5.944, 20.203], [-2.125, 5.835, 20.306]]}}], "notes_on_the_results": {"notes": ["the chemical potentials given are in the middle of the range that the two crystals allow; the search could add or remove atoms at those, as if from a reservoir, and the interface energy includes what that gained; had the two crystals been their only source, with pure elements left over, the same cells would give about 0.9 J/m², or less if those elements reacted in turn", "in 1 of its 3 cells the two crystals have mixed, so the interface isn't abrupt: the barrier there is that of the mixed layer found, and not of the contact's own crystal and face, and the interface energy includes the heat of that reaction, as far as this thin cell and short search let it go"]}, "run_times": ["structure search with the learned potential PET-MAD, 3 runs (176 to 250 atoms): 842 to 1,374 s each on 16 vCPUs (AMD EPYC).", "r²SCAN relaxation in our DFT code (250 atoms): 164 s on 60 vCPUs (AMD EPYC).", "r²SCAN single point in our DFT code (250 atoms): 458 s on 60 vCPUs (AMD EPYC).", "r²SCAN relaxation in our DFT code, 2 runs (176 to 184 atoms): 191 to 325 s each on 16 vCPUs (AMD EPYC, Intel Xeon).", "r²SCAN single point in our DFT code, 2 runs (176 to 184 atoms): 157 to 180 s each on 16 vCPUs (AMD EPYC, Intel Xeon)."]}